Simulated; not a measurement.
{"formula": "C4H2Cl2O3", "space_group": "P-1", "property": "refractive index and optical absorption", "method": {"name": "r²SCAN+rVV10 by independent particles, moved to HSE06's gap, without excitons, local fields, phonons or spin–orbit coupling", "program": "dft", "known_error": "In our tests on three crystals of molecules or rare-gas atoms the refractive index was 6 to 9% too high, partly because their relaxed cells are denser than the measured ones."}, "notes": ["Local fields, which are strong in a molecule or a molecular ion, would lower the index most along its bonds, and can halve the birefringence, though they hardly changed a carbonate's.", "The onsets rest on HSE06's gap, which is too narrow in such crystals, and leave out excitons, which lower a real edge and so take back much of that error, or reverse it. In our two tests, that gap lay 0.3 and 0.4 eV above the measured edge of absorption.", "The remaining notes are on the crystal's structure and ground state.", "In a crystal of molecules, the gap in r²SCAN+rVV10 was typically 35 to 45% narrower than by G₀W₀ in our tests."], "values": {"refractive_index_at_long_wavelengths": 1.73, "electronic_permittivity": 2.99, "refractive_index_at_589_nm": 1.76, "refractive_index_at_589_nm_by_polarisation": {"at 4° from b": 1.72, "at 16° from c": 1.73, "nearly perpendicular to the bc plane": 1.84}, "birefringence_at_long_wavelengths": 0.109, "birefringence_at_589_nm": 0.126, "abbe_number": 28, "onset_of_direct_absorption_at_1_per_μm_eV": 4.67, "onset_above_band_gap_eV": 0.02, "onset_of_direct_absorption_at_10_per_μm_eV": 4.77, "direct_absorption_at_589_nm_per_μm": 0, "efficiency_of_an_ideal_solar_cell_0.5_μm_thick_by_direct_absorption_percent": 0.0}, "structure": {"cell": {"a": 6.135, "b": 7.886, "c": 12.243, "alpha": 99.79, "beta": 103.57, "gamma": 89.95}, "sites": [["C", "2i", 0.0085, 0.449, 0.1411], ["C", "2i", 0, 0.4826, 0.7377], ["C", "2i", 0.1733, 0.3804, 0.736], ["C", "2i", 0.2102, 0.9506, 0.145], ["C", "2i", 0.2898, 0.3735, 0.8546], ["C", "2i", 0.3262, 0.0196, 0.2637], ["C", "2i", 0.5006, 0.1199, 0.2624], ["C", "2i", 0.4906, 0.8751, 0.8586], ["H", "2i", -0.0054, 0.7674, 0.96], ["H", "2i", 0.1565, 0.4983, 0.1193], ["H", "2i", 0.3427, 0.9361, 0.8805], ["H", "2i", 0.5068, 0.2883, 0.0406], ["O", "2i", 0.0179, 0.7261, 0.8832], ["O", "2i", 0.0459, 0.8537, 0.1107], ["O", "2i", 0.1845, 0.472, 0.9249], ["O", "2i", 0.3163, 0.0117, 0.075], ["O", "2i", 0.4539, 0.2942, 0.8887], ["O", "2i", 0.4833, 0.2874, 0.1173], ["Cl", "2i", 0.1907, 0.4651, 0.3733], ["Cl", "2i", 0.2389, 0.9708, 0.376], ["Cl", "2i", 0.2585, 0.2719, 0.623], ["Cl", "2i", 0.3077, 0.7713, 0.6261]], "relaxed_in": "r²SCAN+rVV10", "starting_structure": "a measured one from the Crystallography Open Database"}, "ground_state": {"method": "r²SCAN+rVV10", "program": "dft", "energy_above_hull_meV_per_atom": 232, "magnetic_order": "none"}, "notes_on_the_results": {"notes": ["Every transition is moved up by 0.95 eV, which makes the least direct gap 4.67 eV, as in HSE06. That is also its band gap, to within 0.02 eV.", "The transition across r²SCAN+rVV10's least direct gap, at Γ, is weak: its Kane energy 2|p|²/m is 0.34 eV, as a mean over polarisations. The first transition at that point whose mean Kane energy is 1 eV or more lies 0.17 eV higher.", "Some polarisation reaches 1 per μm at 4.67 eV, and at 4.96 eV all of them do, a spread of 0.30 eV. The first polarisation lies at 8° from b and the last at 11° from c, 88° apart.", "Up to 12 eV, the mean ε₂, smoothed by 0.1 eV, has 6 peaks, of which the lowest in energy and the most prominent are 5.0 at 5.1 eV, 0.97 at 6.6 eV, 1.7 at 7.6 eV and 1.8 at 8.2 eV.", "The remaining notes are on the crystal's structure and ground state.", "Its volume ends 6% smaller than in the measured structure from which it began. The calculation leaves out thermal and zero-point expansion."]}, "run_times": {"this_property": ["HSE06 single point with band energies (44 atoms, 12 k-points, bands at 7 k-points): 37 s on 16 vCPUs (AMD EPYC).", "r²SCAN+rVV10 single point with independent-particle optics (44 atoms, 36 k-points, 18-point k-mesh for the optics, 225 bands, k·p interpolation between the k-points): 42 s on 16 vCPUs (Intel Xeon).", "r²SCAN+rVV10 single point with independent-particle optics (44 atoms, 36 k-points, 1 k-point for the optics, 73 empty bands): 27 s on 16 vCPUs (AMD EPYC).", "Together these used 28 vCPU-minutes."]}}